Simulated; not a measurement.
{"formula": "Cs4B9S9", "space_group": "P-1", "property": "Bader charges", "method": {"name": "r²SCAN, with Bader's analysis of the density", "program": "our DFT code", "known_error": "In our tests on over 100 crystals, our DFT code's and VASP's mean charges of an element differed by 0.01 e in the median, and by about 0.3 e at most, in perchlorates, where our DFT code's match a calculation with all the electrons."}, "notes": ["Sites are numbered by element in the order of the structure's list, and are given only where an element's atoms differ by 0.05 e or more.", "A Bader charge is not an oxidation state: in a salt it's usually smaller, and in an alloy it also counts how the atoms share the space.", "Our own script averages the atoms' charges, and gives any maximum of the density on a bond between two like atoms of a non-metal or metalloid to those atoms.", "The remaining notes are on the crystal's structure and ground state.", "The gap in r²SCAN is typically 20 to 30% too narrow, by our tests."], "values": {"mean_charges_e": {"Cs": 0.84, "B": 0.89, "S": -1.26}, "charges_of_unlike_sites_e": {"B1": 0.47, "B2": 0.48, "B3": 0.47, "B4": 0.48, "B5": 0.46, "B6": 0.47, "B7": 1.73, "B8": 1.72, "B9": 1.72, "S1": -1.25, "S2": -1.21, "S3": -1.23, "S4": -1.33, "S5": -1.24, "S6": -1.22, "S7": -1.25, "S8": -1.33, "S9": -1.32}, "mean_basin_volumes_Å3": {"Cs": 39.8, "B": 5.6, "S": 34.5}}, "structure": {"cell": {"a": 10.432, "b": 10.465, "c": 10.966, "alpha": 103.44, "beta": 92.16, "gamma": 109.7}, "sites": [["Cs", "2i", 0.0108, 0.1492, 0.3786], ["Cs", "2i", 0.3706, 0.1137, 0.13], ["Cs", "2i", 0.3821, 0.3156, 0.7594], ["Cs", "2i", 0.3787, 0.7445, 0.5297], ["B", "2i", 0.024, 0.3787, 0.8772], ["B", "2i", 0.0315, 0.6618, 0.98], ["B", "2i", 0.0413, 0.4906, 0.1456], ["B", "2i", 0.1332, 0.5615, 0.9179], ["B", "2i", 0.1395, 0.454, 0.0222], ["B", "2i", 0.1414, 0.628, 0.0843], ["B", "2i", 0.1793, 0.8522, 0.3007], ["B", "2i", 0.2302, 0.8237, 0.8565], ["B", "2i", 0.2574, 0.4288, 0.2501], ["S", "2i", 0.0107, 0.232, 0.7362], ["S", "2i", 0.0851, 0.8353, 0.9433], ["S", "2i", 0.1079, 0.4749, 0.2985], ["S", "2i", 0.2577, -0.0007, 0.4314], ["S", "2i", 0.2688, 0.6593, 0.8333], ["S", "2i", 0.2823, 0.776, 0.1935], ["S", "2i", 0.2864, 0.4115, 0.0812], ["S", "2i", 0.3296, 0.9651, 0.7981], ["S", "2i", 0.3697, 0.4067, 0.3607]], "relaxed_in": "r²SCAN", "starting_structure": "a measured one from the Crystallography Open Database"}, "ground_state": {"method": "r²SCAN", "program": "our DFT code", "energy_above_hull_meV_per_atom": 0, "magnetic_order": "none"}, "notes_on_the_results": {"notes": ["The basins leave out 4% of the cell, where the density is under 0.001 electrons per bohr³."]}, "run_times": {"this_property": ["Our DFT code, r²SCAN single point with Bader charges (44 atoms, 36 k-points): 36 s on 16 vCPUs (AMD EPYC)."]}}